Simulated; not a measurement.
{"formula": "BaSrYWO6", "space_group": "P-1", "property": "refractive index and optical absorption", "method": {"name": "r²SCAN+U by independent particles, moved to HSE06's gap, without excitons, local fields, phonons or spin–orbit coupling", "program": "dft", "known_error": "We have no test on magnets, and in our tests on 54 other crystals with direct gaps over 1.2 eV, it missed the refractive index measured below the gap by 3% on average."}, "notes": ["Those differ slightly, which adds to the error of any difference between the runs, and can by itself fail a check.", "In a magnet one shift for all transitions is crude, and those within an ion's own shell, which colour many such crystals, are missing. If p, d or f levels of W form a band edge, spin–orbit coupling mixes them, which can brighten a weak or forbidden transition, though not one that parity forbids, and can shrink the spread between polarisations.", "Spin–orbit coupling, which is left out, may change the gap and this spectrum.", "The onsets share the error of HSE06's gap. In our one test on a magnet of a 4d or 5d metal HSE06's gap was about 2 eV wider than the measured one, and in 44 magnetic insulators of 3d metals it missed by 0.7 eV on average.", "The remaining notes are on the crystal's structure and ground state.", "The gap in r²SCAN+U may be too narrow, but a U on Mo or W can also open a gap in a crystal that is really a metal.", "The magnetic orders were compared without spin–orbit coupling, which is strong on W, and can change which is lowest.", "r²SCAN+U can choose the wrong magnetic order, or give one to a crystal that really has none.", "A U can give moments to a compound with one d electron that really has none, as it does the metal SrVO₃, and VO₂, whose ions really pair."], "caution": "Some of these results are doubtful; see the notes after them.", "values": {"refractive_index_at_long_wavelengths": 2.2, "electronic_permittivity": 4.83, "refractive_index_at_589_nm": 2.37, "refractive_index_at_589_nm_by_polarisation": {"at 44° from a": 1.94, "nearly perpendicular to the ac plane": 2.35, "at 44° from c": 2.76}, "birefringence_at_long_wavelengths": 0.061, "birefringence_at_589_nm": 0.827, "abbe_number": null, "onset_of_direct_absorption_at_1_per_μm_eV": 1.57, "onset_above_band_gap_eV": 0.38, "onset_of_direct_absorption_at_10_per_μm_eV": 1.69, "direct_absorption_at_589_nm_per_μm": 6.4, "efficiency_of_an_ideal_solar_cell_0.5_μm_thick_by_direct_absorption_percent": 17.4}, "structure": {"cell": {"a": 5.879, "b": 5.874, "c": 8.397, "alpha": 90.49, "beta": 90.01, "gamma": 90.19}, "sites": [["Ba", "2i", 0.0113, 0.4962, 0.2524], ["Sr", "2i", 0.4807, 1.005, 0.7522], ["Y", "1a", 0, 0, 0], ["Y", "1h", 0.5, 0.5, 0.5], ["W", "1b", 0, 0, 0.5], ["W", "1e", 0.5, 0.5, 0], ["O", "2i", 0.0382, 0.0356, 0.7375], ["O", "2i", 0.2131, 0.7366, 0.512], ["O", "2i", 0.2421, 0.7002, 0.9894], ["O", "2i", 0.2591, 0.1975, 0.4641], ["O", "2i", 0.2985, 0.2266, 0.0363], ["O", "2i", 0.5201, 0.5554, 0.2374]], "relaxed_in": "r²SCAN+U (U = 3 eV on W)", "starting_structure": "a calculated one from the Materials Project"}, "ground_state": {"method": "r²SCAN+U", "program": "dft", "energy_above_hull_meV_per_atom": 28, "magnetic_order": "antiferromagnetic"}, "notes_on_the_results": {"notes": ["Every transition is moved down by 0.13 eV, which makes the least direct gap 1.24 eV, as in HSE06. The band gap in HSE06 is 1.20 eV, and without phonons nothing is absorbed between the two.", "The transition across r²SCAN+U's least direct gap is weak: its Kane energy 2|p|²/m is 0.01 eV, as a mean over polarisations. Several states lie at each end, and the Kane energy is summed over those at one end. The first transition at that point whose mean Kane energy is 1 eV or more lies 2.70 eV higher.", "Direct absorption that is under 1 per μm, but can still matter in a thick piece, begins at the least direct gap of 1.24 eV.", "Some polarisation reaches 1 per μm at 1.54 eV, and at 1.71 eV all of them do, a spread of 0.17 eV. The first polarisation lies at 25° from b and the last at 32° from a, 87° apart.", "Up to 8 eV, the mean ε₂, smoothed, has peaks of 2.1 at 1.7 eV, 1.4 at 2.2 eV and 4.3 at 5.2 eV.", "Light of 589 nm lies above the direct gap, so the index there is the real part of a complex one, which we haven't tested and which can change fast with the wavelength. The mean index rises by 0.1361 from 656 to 486 nm, for an Abbe number of 10.0, which doesn't count, since the crystal absorbs at or near those wavelengths.", "Sunlight (AM1.5G) offers 40.2 mA/cm² above the band gap of 1.20 eV, of which a film 500 nm thick on a mirror, with no reflection at its front, absorbs 21.4. With only the radiative loss of a perfect absorber with that gap, a film's efficiency would be 17.4%.", "HSE06 can hold up moments and open a false gap in a compound of a 4d or 5d metal that is really a metal, as many ruthenates and molybdates are.", "The remaining notes are on the crystal's structure and ground state.", "The lowest calculated mixture of competing phases rests on the fitted energy of W, with which that metal's compounds are usually off by 0.1 eV for each of its atoms, and seldom by over 0.3. Alloys and other metal-rich compounds of W are left out in r²SCAN+U, and one of them might lower the mixture."]}, "run_times": {"this_property": ["HSE06 single point with band energies (40 atoms, 12 k-points, bands at 6 k-points, spin-polarised): 1.9 min on 32 vCPUs (AMD EPYC).", "PBEsol+U single point, 2 runs (40 atoms, 8 k-points, spin-polarised): 18 to 27 s each on 4 vCPUs.", "PBEsol+U search for the lowest filling of the orbitals (40 atoms, 8 k-points, spin-polarised, light settings): 2.4 min on 16 vCPUs (Intel Xeon).", "HSE06 single point with band energies (40 atoms, 12 k-points, bands at 6 k-points, spin-polarised): 11 min on 32 vCPUs (AMD EPYC).", "r²SCAN+U single point with independent-particle optics, 2 runs (40 atoms, 80 k-points, spin-polarised): 5.1 min (1 k-point for the optics, 132 empty bands) and 1.9 h (202 empty bands) on 16 vCPUs (AMD EPYC).", "Together these used 39 vCPU-hours."]}}